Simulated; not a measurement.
{"formula": "C10H4F2", "space_group": "P2_1/c", "property": "relaxed structure and formation energy", "method": {"name": "r²SCAN+rVV10", "program": "dft", "known_error": "On molecular and organic crystals with hydrogen in our tests, none with a Hubbard U, it put 14 formation energies 0.1 eV per atom below their measured enthalpies, and made volumes 5% too small, on average. Its competing phases and elements may have used any of our builds. Put on one zero, their energies agreed within 0.13 meV per atom in nine of ten, but about one magnetic run in fifty ended in another state."}, "notes": ["The hull is built from a list of measured and predicted phases of these elements, in the same method. Most of those were relaxed by a learned potential and then loosely by DFT, which in a few left the potential's cell as it was.", "The formation energy leaves out zero-point energy, which matters with so much hydrogen.", "The cohesive energy is relative to free atoms, and not to free molecules.", "An organic compound can lie far above the hull and still keep, since its bonds change only over high barriers.", "The groups are judged by their atoms' distances, and leave out bonds to metals.", "A label such as C1 counts that element's sites, in the structure's order.", "The formation energy is relative to graphite, H₂ molecules and F₂ molecules.", "Our list of phases has no other structure of this formula, so none was compared.", "In a crystal of molecules, the gap in r²SCAN+rVV10 was typically 35 to 45% narrower than by G₀W₀ in our tests."], "structure": {"cell": {"a": 3.73, "b": 5.765, "c": 16.059, "beta": 95.36}, "sites": [["C", "4e", 0.01, 0.0515, 0.4174], ["C", "4e", 0.1534, 0.2082, 0.476], ["C", "4e", 0.1474, 0.1583, 0.5613], ["C", "4e", 0.2991, 0.1896, 0.124], ["C", "4e", 0.4331, 0.0607, 0.1774], ["H", "4e", 0.2726, 0.133, 0.9554], ["H", "4e", 0.4506, 0.0546, 0.7756], ["F", "4e", 0.0221, 0.1006, 0.336]], "relaxed_in": "r²SCAN+rVV10", "before_relaxation": {"source": "a measured one from the Crystallography Open Database", "space_group": "P2_1/c", "cell": {"a": 3.853, "b": 5.906, "c": 16.221, "beta": 95.23}, "sites": [["C", "4e", 0.0038, 0.05, 0.4187], ["C", "4e", 0.1474, 0.2013, 0.4757], ["C", "4e", 0.1483, 0.1532, 0.5599], ["C", "4e", 0.3026, 0.196, 0.1224], ["C", "4e", 0.4325, 0.0727, 0.1736], ["H", "4e", 0.2462, 0.1615, 0.958], ["H", "4e", 0.463, 0.0265, 0.7852], ["F", "4e", 0.0079, 0.0986, 0.3374]]}}, "values": {"formation_energy_eV_per_atom": 0.057, "energy_above_hull_meV_per_atom": 516, "cohesive_energy_eV_per_atom": 5.46, "band_gap_eV": 2.96, "gap_is_direct": true, "least_direct_gap_eV": 2.96, "density_g_per_cm3": 1.57, "volume_Å3_per_atom": 10.74, "magnetic_order": "none", "covalent_groups_of_non_metals_per_formula_unit": {"C10H4F2": 1}, "dimensions_of_bonding": 0, "is_polar": false, "nearest_neighbours_Å": {"C–H": 1.07, "C–C": 1.21, "C–F": 1.34}, "neighbours": {"C1": "1 F at 1.34 Å and 2 C at 1.38 and 1.40 Å", "C2": "1 H at 1.08 Å and 2 C at 1.38 and 1.40 Å (C–C–C 119°)", "C3": "3 C (2 at 1.40 and 1 at 1.41 Å)", "C4": "2 C at 1.21 and 1.41 Å (179° apart)", "C5": "1 H at 1.07 Å and 1 C at 1.21 Å", "H1 and H2": "1 C at 1.07 to 1.08 Å", "F": "1 C at 1.34 Å"}, "lowest_mixture_of_other_formulas": [{"formula": "C", "share_of_atoms": 0.594}, {"formula": "HF", "space_group": "Cmc2_1", "share_of_atoms": 0.25, "formation_energy_eV_per_atom": -1.678, "structure_is_from": "our own calculations"}, {"formula": "CH4", "space_group": "I-43m", "share_of_atoms": 0.156, "formation_energy_eV_per_atom": -0.258, "structure_is_from": "the Materials Project"}], "energy_above_that_mixture_meV_per_atom": 516}, "measured": ["Measured at 180 K: a = 3.853 Å, b = 5.906 Å, c = 16.221 Å and β = 95.23° (Khan et al., New Journal of Chemistry, 2003; COD 7050423). The relaxed volume is 6.5% smaller. In the measured cell, the relaxed fractional coordinates put every atom but H within 0.10 Å of its measured place, and every H within 0.23 Å. A measured place of H is often rough, above all where it was found with X-rays, which hardly see H and put it too near the atom that it is bonded to. One C atom's nearest C in the measured crystal lies at 1.18 Å, and in the relaxed one those two lie 1.21 Å apart. Either the calculation or the measurement may be at fault, since published coordinates are often much less sure than the cell.", "Measured: volume 11.49 Å³/atom (180 K, diffraction)."], "notes_on_the_results": {"notes": ["DFT reaches this structure both by itself and after a learned potential has taken the relaxation's first steps. No distortion of lower symmetry was looked for, except any that an order of spins or orbitals brings, so the crystal may be unstable against one.", "Its volume ends 6% smaller than in the measured structure from which it began. The calculation leaves out thermal and zero-point expansion.", "The strongest bonds, judged by their lengths, form separate C₁₀H₄F₂ groups, and the shortest contact between those is H–F at 2.56 Å. Between atoms other than H it is C–F at 3.10 Å.", "No moments survive from a start with parallel spins.", "The band gap is direct, at Γ."]}, "run_times": {"relaxation_and_ground_state": ["The learned potential PET-MAD, first guess at the structure, which DFT may not use (32 atoms): 17 s on 4 vCPUs (AMD EPYC).", "r²SCAN+rVV10 single point, 2 runs (32 atoms, 24 k-points, spin-polarised): 8 s each on 16 vCPUs (AMD EPYC).", "r²SCAN+rVV10 relaxation, 5 runs (32 atoms): from 5 s (30 k-points, 2 steps) to 17 s (16 k-points, 9 steps) on 16 vCPUs (AMD EPYC), summing to 58 s.", "r²SCAN+rVV10 single point with band energies, 2 runs (32 atoms, 30 k-points): 4 s (bands at 5 k-points) and 9 s (bands at 70 k-points) on 16 vCPUs (AMD EPYC).", "Together these used 24 vCPU-minutes."]}}